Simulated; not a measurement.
{"formula": "Ti4VMn5", "space_group": "P4/mmm", "property": "magnetic ordering temperature, exchange couplings and magnons", "method": {"name": "r²SCAN linear response, with a classical Monte Carlo", "program": "The DFT code and UppASD 6.0.2"}, "notes": ["The spins are turned slightly, with all the electrons free to relax, and the energy is mapped on E = −Σ J e·e over pairs of unit vectors, so a positive J favours parallel spins.", "The Curie–Weiss temperature is much rougher than an ordering temperature, and can have the wrong sign where couplings compete.", "A coupling's neighbours are the number of such pairs that an atom of its first site has, on average.", "An element's sites are numbered as they come in the structure.", "The remaining notes are on the crystal's structure and ground state.", "r²SCAN can give a metal moments that are too large, or that the real one lacks, and can choose the wrong order."], "caution": "Some of these results are doubtful; see the notes after them.", "structure": {"cell": {"a": 3.008, "c": 15.14}, "sites": [["Ti", "2g", 0, 0, 0.2019], ["Ti", "2g", 0, 0, 0.3951], ["V", "1a", 0, 0, 0], ["Mn", "1d", 0.5, 0.5, 0.5], ["Mn", "2h", 0.5, 0.5, 0.0945], ["Mn", "2h", 0.5, 0.5, 0.2987]], "relaxed_in": "r²SCAN", "starting_structure": "a calculated one from the Alexandria database"}, "values": {"curie_temperature_K": 1430, "mean_field_temperature_K": 2760, "curie_weiss_temperature_K": -2230, "model_keeps_the_order": true, "magnon_bandwidth_meV": 1010, "spin_wave_stiffness_meV_Å2": 2070, "exchange_stiffness_pJ_per_m": 23, "mean_spins_with_what_they_induce_μB": {"V": 1.98, "Mn1": 1.43, "Mn2": 1.76, "Mn3": 1.3}, "chief_couplings": [{"pair": "V–Mn2", "distance_Å": 2.56, "neighbours": 8, "spins": "opposed", "J_meV": -145.5}, {"pair": "V–Mn2", "distance_Å": 4.97, "neighbours": 16, "spins": "opposed", "J_meV": -6.4}, {"pair": "Mn2–Mn2", "distance_Å": 2.86, "neighbours": 1, "spins": "parallel", "J_meV": -7.4}, {"pair": "Mn2–Mn2", "distance_Å": 3.01, "neighbours": 4, "spins": "parallel", "J_meV": -2.0}, {"pair": "Mn2–Mn2", "distance_Å": 4.15, "neighbours": 4, "spins": "parallel", "J_meV": -27.6}, {"pair": "V–V", "distance_Å": 3.01, "neighbours": 4, "spins": "parallel", "J_meV": -53.1}, {"pair": "Mn1–Mn1", "distance_Å": 3.01, "neighbours": 4, "spins": "parallel", "J_meV": 29.4}, {"pair": "Mn3–Mn3", "distance_Å": 3.01, "neighbours": 4, "spins": "parallel", "J_meV": 22.3}, {"pair": "Mn1–Mn3", "distance_Å": 3.05, "neighbours": 2, "spins": "parallel", "J_meV": 23.2}, {"pair": "Mn2–Mn3", "distance_Å": 3.09, "neighbours": 1, "spins": "parallel", "J_meV": 19.5}, {"pair": "Mn2–Mn3", "distance_Å": 4.31, "neighbours": 4, "spins": "parallel", "J_meV": 5.9}]}, "ground_state": {"method": "r²SCAN", "program": "dft", "energy_above_hull_meV_per_atom": 1, "magnetic_order": "ferrimagnetic"}, "notes_on_the_results": {"notes": ["In this calculation it is a metal. The moments on Ti1 (0.92 μB) and Ti2 (0.88 μB) count as induced, and not as spins. Induced moments are by Hirshfeld's partitioning. The spins of Mn3 are given the atoms' own moments, by Hirshfeld's partitioning, since the DFT code's figure for the moment that turns with each is much smaller, or of the other sign. The magnons depend on that choice, and are rough.", "All of one atom's couplings add up to: V +1030, Mn1 +238, Mn2 +550, Mn3 +234 meV. In such a sum each counts as positive where it favours this order. The model fades them out between 12 and 24 Å, and each sum is of the faded ones, though the chief couplings are given whole. In the model, parallel spins lie 420 meV per spin above this order, with the structure held.", "In the model this order is stable against every small turn, so no spiral, canting or other order lies lower.", "Near its ordering temperature its more weakly coupled spins have lost most of their order, which loosens the ties among the rest. So that temperature is from a second Monte Carlo, on a larger sample that is shaped for the stiffness left there. It is only an estimate, and may be the temperature at which the order spreads across one of that sample's layers. In a ferrimagnet the Curie–Weiss temperature describes only the susceptibility far above the transition, and says little about the transition itself.", "The magnons are from linear spin-wave theory without anisotropy. Their stiffness is the geometric mean of three principal values that run from 1500 to 2400 meV Å². The stiffness is for the crystal's own net moment, which is 0.69 times the sum of the model's spins. The higher magnons would be broadened by the electrons' spin flips.", "The response is on a k-mesh of 648 points, with a smearing of 0.1 eV.", "A metal's distant couplings converge slowly. In our test on 142 metals of up to 16 atoms, by the force theorem, a k-mesh 1.5 times as fine, with the couplings faded out by 36 Å, changed the mean-field temperature by a median 1%. It changed those stiffnesses and magnon speeds that we would give as values by a median 3%, and one in ten by over 14%, and it reversed the order's stability against small turns in 9 of the metals."]}, "run_times": {"this_property": ["r²SCAN single point (10 atoms, 100 k-points, spin-polarised, light settings): 9 s on 4 vCPUs (AMD EPYC).", "r²SCAN single point with exchange couplings (10 atoms, 648 k-points, spin-polarised): 20 min on 8 vCPUs (Intel Xeon).", "UppASD, classical Heisenberg Monte Carlo temperature scan with the model's ground state and spin waves (6 spins and 7,648 couplings per cell, supercells of some thousands of spins): 47 min on 4 vCPUs (AMD EPYC).", "UppASD, classical Heisenberg Monte Carlo temperature scan on a larger sample (a supercell of some tens of thousands of spins): 28 min on 16 vCPUs (AMD EPYC).", "Together these used 13 vCPU-hours."]}}